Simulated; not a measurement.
{"formula": "DyNiAl2", "space_group": "Cmcm", "property": "Bader charges", "method": {"name": "r²SCAN, with Bader's analysis of the density", "program": "our DFT code", "known_error": "In our tests on ten compounds of lanthanides with 4f in the core, our DFT code's charge on the lanthanide was 0.03 to 0.08 e higher than VASP's, and no other element's differed by more."}, "notes": ["A Bader charge is not an oxidation state: in a salt it's usually smaller, and in an alloy it also counts how the atoms share the space.", "Our own script averages the atoms' charges, and gives any maximum of the density on a bond between two like atoms of a non-metal or metalloid to those atoms.", "Electrons between the atoms, as in an electride, count as an atom's unless the density has a maximum there.", "The remaining notes are on the crystal's structure and ground state.", "Dy is calculated as trivalent, with its 4f electrons held in the core, so their moment and levels are left out. Its PAW file is pslibrary's, regenerated with an added f projector that was set by agreement with VASP."], "structure": {"cell": {"a": 4.029, "b": 10.226, "c": 6.825}, "sites": [["Dy", "4c", 0, 0.0597, 0.25], ["Ni", "4c", 0, 0.7845, 0.25], ["Al", "8f", 0, 0.3395, 0.055]], "relaxed_in": "r²SCAN", "starting_structure": "a calculated one from the Materials Project"}, "values": {"mean_charges_e": {"Dy": 1.45, "Ni": -3.12, "Al": 0.84}, "mean_basin_volumes_Å3": {"Dy": 17.4, "Ni": 26.3, "Al": 13.3}}, "ground_state": {"method": "r²SCAN", "program": "our DFT code", "energy_above_hull_meV_per_atom": 0, "magnetic_order_without_4f_moments": "none"}, "run_times": {"this_property": ["Our DFT code, r²SCAN single point with Bader charges (8 atoms, 600 k-points): 31 s on 4 vCPUs (AMD EPYC)."]}}